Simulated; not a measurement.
{"material": "amorphous Ta₀.₈Hf₀.₂O₂.₄ on Si", "family": "amorphous insulators on silicon, germanium and other cubic channels", "design": {"channel": "Si", "host": "Ta", "guest": "Hf", "share": 0.2, "nitrogen": 0}, "what": "one cell of amorphous Ta₀.₈Hf₀.₂O₂.₄", "formula": "Hf6Ta24O72", "method": "Quenched from the melt with the learned potential PET-MAD, which also gave the vibrations, and relaxed with its cell in r²SCAN (our DFT code). The gap with vibrations is from one snapshot, so its difference from the gap at rest is noisy. A gap is at Γ. It passes over one filled level for every 20 anions, and up to as many empty ones that are spread over fewer than ten atoms. The optical permittivity is from r²SCAN in VASP.", "check_against_measurements": {"summary": "This method failed its check, against internal photoemission from one group on 12 channels and photoemission from seven groups on silicon. Between channels, a change in the insulator's conduction edge over the channel's valence edge was 0.68 eV off (root mean square), where 0.5 was allowed and predicting no change gives 0.70. A change of insulator was 0.69 eV off for electrons, against 0.64, and 0.87 for holes, against 0.92. Without silica, both were about twice as far off as predicting no change. Against internal photoemission, the conduction edges of insulators other than silica lay 0.5 eV too low on silicon, on average, and 0.5 eV too high on germanium. Barriers for holes were 0.7 eV too high on average, and Al₂O₃'s and HfO₂'s on silicon 0.9 to 2.3 eV too high. Nine of the alloy channels weren't compared, SiGe among them. The channel's gap, which the barrier for electrons subtracts, is unchecked, as are the density, the permittivity and the bonds.", "properties": {}}, "caveats": ["By our own rule, a cell is partly crystallised if its cations' strongest Bragg peak is over half a perfect crystal's. Glassy ones have 0.15 to 0.4 of it, and some lie between.", "The hybrid's gaps of these glasses can miss those of real films by about 2 eV either way. Silica's is 9.9 eV against a measured 8.9 (Afanas'ev and Stesmans, 2000)."], "quench_ps": 14.1, "partly_crystallised": false, "density_g_cm3": 7.079, "optical_permittivity_zz": 3.908, "gap_ev": {"r2scan": 4.192, "hse06": 5.256, "dielectric_dependent_pbe0": 6.079, "dielectric_dependent_pbe0_with_vibrations": 5.973}, "cations": {"Hf": {"anions_around": 5.833, "median_bond_angstrom": 2.068}, "Ta": {"anions_around": 5.417, "median_bond_angstrom": 1.938}}, "largest_force_left_ev_angstrom": 0.03, "structure_from_learned_potential": {"lattice_angstrom": [[11.539, 0.0, 0.0], [0.0, 11.539, 0.0], [0.0, 0.0, 11.539]], "sites_fractional": [["O", 0.6728, 0.0761, 0.7932], ["O", 0.1375, 0.0956, 0.9096], ["O", 0.5163, 0.5315, 0.7786], ["O", 0.243, 0.5528, 0.5235], ["Ta", 0.5384, 0.1004, 0.2657], ["O", 0.0248, 0.5054, 0.567], ["O", 0.7751, 0.8379, 0.8148], ["O", 0.3174, 0.1788, 0.5101], ["O", 0.3751, 0.1362, 0.29], ["Ta", 0.0351, 0.9787, 0.2607], ["Hf", 0.1519, 0.1552, 0.6319], ["Ta", 0.0463, 0.2693, 0.3441], ["O", 0.363, 0.8166, 0.1856], ["O", 0.6909, 0.7809, 0.3404], ["Hf", 0.2782, 0.8553, 0.6721], ["O", 0.9157, 0.5041, 0.986], ["O", 0.7994, 0.5916, 0.4622], ["Ta", 0.1385, 0.5928, 0.6593], ["O", 0.144, 0.7849, 0.02], ["O", 0.4272, 0.7249, 0.9687], ["O", 0.0716, 0.5698, 0.1097], ["O", 0.5811, 0.2378, 0.1899], ["O", 0.0848, 0.789, 0.2361], ["O", 0.1774, 0.8837, 0.8124], ["Ta", 0.1759, 0.938, 0.9644], ["O", 0.2037, 0.3957, 0.1219], ["Ta", 0.0014, 0.1847, 0.8843], ["Ta", 0.2862, 0.2804, 0.2015], ["O", 0.8848, 0.9212, 0.2513], ["O", 0.391, 0.7287, 0.6497], ["O", 0.907, 0.3563, 0.3974], ["O", 0.778, 0.9618, 0.5236], ["O", 0.6463, 0.5895, 0.9732], ["O", 0.9354, 0.7438, 0.9463], ["Ta", 0.3137, 0.4908, 0.3905], ["Hf", 0.4731, 0.563, 0.9454], ["O", 0.4339, 0.175, 0.8729], ["Hf", 0.319, 0.0187, 0.4231], ["Ta", 0.5731, 0.4043, 0.2069], ["Ta", 0.0432, 0.4045, 0.0578], ["O", 0.6047, 0.5517, 0.5902], ["O", 0.5005, 0.0094, 0.142], ["Ta", 0.0154, 0.7148, 0.0946], ["O", 0.0673, 0.9854, 0.1013], ["O", 0.5646, 0.3262, 0.6621], ["Ta", 0.6546, 0.4455, 0.7142], ["Ta", 0.7526, 0.8466, 0.1865], ["Ta", 0.7491, 0.9722, 0.8941], ["Ta", 0.8854, 0.6999, 0.7979], ["O", 0.2576, 0.241, 0.7421], ["O", 0.0147, 0.0278, 0.6427], ["O", 0.3282, 0.9527, 0.9995], ["O", 0.8527, 0.7225, 0.1532], ["O", 0.4078, 0.3821, 0.2804], ["O", 0.0233, 0.6105, 0.777], ["O", 0.7914, 0.3985, 0.6267], ["O", 0.557, 0.2152, 0.4188], ["O", 0.5678, 0.9419, 0.9263], ["O", 0.7802, 0.5782, 0.7888], ["O", 0.2329, 0.9975, 0.5787], ["O", 0.0199, 0.2323, 0.7355], ["O", 0.976, 0.1216, 0.3222], ["Ta", 0.9346, 0.9171, 0.565], ["Hf", 0.415, 0.5678, 0.6254], ["O", 0.489, 0.4869, 0.1005], ["Ta", 0.2522, 0.7845, 0.2924], ["O", 0.1949, 0.3782, 0.3517], ["O", 0.4999, 0.1122, 0.6395], ["O", 0.915, 0.7779, 0.6504], ["O", 0.2607, 0.6195, 0.2976], ["O", 0.2701, 0.5467, 0.7386], ["O", 0.3649, 0.4186, 0.9126], ["O", 0.0142, 0.9027, 0.4315], ["O", 0.9291, 0.2859, 0.9897], ["O", 0.7149, 0.4093, 0.1151], ["O", 0.1311, 0.3185, 0.9324], ["O", 0.8902, 0.0602, 0.883], ["O", 0.6741, 0.994, 0.2894], ["O", 0.6288, 0.4974, 0.3226], ["O", 0.3255, 0.218, 0.0585], ["Ta", 0.6448, 0.9096, 0.4413], ["Ta", 0.472, 0.8645, 0.0481], ["O", 0.1587, 0.1891, 0.2416], ["O", 0.4032, 0.9393, 0.7598], ["O", 0.3155, 0.8332, 0.4328], ["O", 0.592, 0.7889, 0.5282], ["Ta", 0.5046, 0.0574, 0.7934], ["O", 0.6974, 0.3735, 0.8614], ["Ta", 0.466, 0.2464, 0.5434], ["Ta", 0.757, 0.4742, 0.9743], ["O", 0.2007, 0.9645, 0.3061], ["Hf", 0.6232, 0.6321, 0.4377], ["O", 0.4971, 0.9904, 0.416], ["O", 0.4493, 0.5961, 0.4352], ["O", 0.3993, 0.4008, 0.5246], ["O", 0.1479, 0.7454, 0.6201], ["Ta", 0.2972, 0.2782, 0.8996], ["O", 0.995, 0.3513, 0.1986], ["O", 0.6018, 0.7993, 0.1245], ["O", 0.0883, 0.2353, 0.4984], ["Ta", 0.8809, 0.4649, 0.5114], ["O", 0.7639, 0.9471, 0.0554]]}, "structure_after_r2scan": {"lattice_angstrom": [[11.42, 0.013, -0.073], [0.013, 11.4, -0.223], [-0.073, -0.223, 11.835]], "sites_fractional": [["O", 0.673, 0.084, 0.8067], ["O", 0.1287, 0.1051, 0.9234], ["O", 0.5208, 0.5321, 0.7797], ["O", 0.2422, 0.5543, 0.5227], ["Ta", 0.5349, 0.0989, 0.2731], ["O", 0.025, 0.497, 0.5699], ["O", 0.7768, 0.8525, 0.8079], ["O", 0.3159, 0.1744, 0.5185], ["O", 0.369, 0.1353, 0.299], ["Ta", 0.0308, 0.9701, 0.2562], ["Hf", 0.1534, 0.1558, 0.6284], ["Ta", 0.0497, 0.2682, 0.3447], ["O", 0.3528, 0.8037, 0.1684], ["O", 0.6855, 0.7761, 0.3369], ["Hf", 0.2763, 0.8584, 0.6815], ["O", 0.9197, 0.535, 0.026], ["O", 0.8021, 0.5906, 0.4666], ["Ta", 0.1384, 0.5926, 0.6582], ["O", 0.1216, 0.788, 0.0051], ["O", 0.4347, 0.7232, 0.9592], ["O", 0.1081, 0.5794, 0.099], ["O", 0.5756, 0.234, 0.1987], ["O", 0.0779, 0.7859, 0.2193], ["O", 0.168, 0.8945, 0.8125], ["Ta", 0.1629, 0.9418, 0.9654], ["O", 0.2139, 0.3954, 0.1328], ["Ta", 0.9985, 0.2007, 0.8871], ["Ta", 0.2901, 0.2711, 0.2054], ["O", 0.8764, 0.9201, 0.2586], ["O", 0.3907, 0.7315, 0.6465], ["O", 0.9071, 0.3535, 0.3913], ["O", 0.7821, 0.9655, 0.5148], ["O", 0.663, 0.5668, 0.9719], ["O", 0.916, 0.7408, 0.9382], ["Ta", 0.3155, 0.4932, 0.3925], ["Hf", 0.4849, 0.5602, 0.9463], ["O", 0.4401, 0.1828, 0.8781], ["Hf", 0.3165, 0.0093, 0.4237], ["Ta", 0.5715, 0.4055, 0.2063], ["Ta", 0.0581, 0.4182, 0.0721], ["O", 0.6034, 0.5496, 0.5902], ["O", 0.4888, 0.0058, 0.1502], ["Ta", 0.0018, 0.7015, 0.0761], ["O", 0.0563, 0.9869, 0.1025], ["O", 0.5642, 0.3257, 0.6663], ["Ta", 0.6618, 0.4481, 0.7148], ["Ta", 0.7462, 0.8438, 0.1855], ["Ta", 0.7486, 0.9779, 0.9031], ["Ta", 0.8813, 0.7084, 0.7839], ["O", 0.2545, 0.2348, 0.7531], ["O", 0.0188, 0.031, 0.6331], ["O", 0.3178, 0.9501, 0.0013], ["O", 0.8488, 0.7201, 0.1517], ["O", 0.4118, 0.3847, 0.2805], ["O", 0.0222, 0.6168, 0.7731], ["O", 0.7868, 0.3905, 0.6148], ["O", 0.5571, 0.2109, 0.4264], ["O", 0.5677, 0.9479, 0.9336], ["O", 0.7762, 0.5895, 0.7602], ["O", 0.2381, 0.99, 0.5788], ["O", 0.02, 0.2307, 0.7405], ["O", 0.98, 0.1182, 0.3245], ["Ta", 0.9382, 0.9162, 0.5548], ["Hf", 0.4172, 0.5668, 0.6282], ["O", 0.4955, 0.4938, 0.1023], ["Ta", 0.2466, 0.778, 0.2765], ["O", 0.2009, 0.3677, 0.3533], ["O", 0.4985, 0.1091, 0.6457], ["O", 0.9142, 0.7828, 0.6419], ["O", 0.257, 0.6126, 0.2983], ["O", 0.2709, 0.5439, 0.7347], ["O", 0.3673, 0.4206, 0.9161], ["O", 0.0176, 0.8924, 0.4256], ["O", 0.9201, 0.3224, 0.9792], ["O", 0.7129, 0.3887, 0.112], ["O", 0.1307, 0.3258, 0.9416], ["O", 0.8867, 0.076, 0.8985], ["O", 0.6695, 0.9916, 0.2894], ["O", 0.6342, 0.4997, 0.3188], ["O", 0.3268, 0.2162, 0.0593], ["Ta", 0.6459, 0.9077, 0.4379], ["Ta", 0.4671, 0.8676, 0.0436], ["O", 0.1542, 0.1884, 0.2312], ["O", 0.4021, 0.9398, 0.7733], ["O", 0.3209, 0.8279, 0.4115], ["O", 0.5994, 0.7909, 0.5289], ["Ta", 0.5062, 0.0621, 0.7955], ["O", 0.7239, 0.3758, 0.8486], ["Ta", 0.467, 0.2446, 0.5491], ["Ta", 0.7767, 0.4517, 0.9864], ["O", 0.1979, 0.9615, 0.3026], ["Hf", 0.6261, 0.6304, 0.4439], ["O", 0.4959, 0.9879, 0.4162], ["O", 0.4509, 0.5924, 0.4368], ["O", 0.3998, 0.3985, 0.5266], ["O", 0.147, 0.7467, 0.6227], ["Ta", 0.2983, 0.278, 0.9061], ["O", 0.0019, 0.3586, 0.2013], ["O", 0.5942, 0.7987, 0.1226], ["O", 0.0885, 0.2349, 0.4978], ["Ta", 0.8799, 0.4592, 0.51], ["O", 0.7658, 0.9399, 0.0579]]}, "run_times": ["r²SCAN and HSE06 on the channel's crystal in our DFT code (8 atoms): 26 s on 16 vCPUs (Intel Xeon).", "melt, quench and vibrations of the glass with PET-MAD, 6 runs (102 atoms): 1,448 to 2,273 s each on 4 vCPUs (AMD EPYC).", "r²SCAN relaxation of the glass in our DFT code, 6 runs (102 atoms): 154 to 651 s each on 16 vCPUs (AMD EPYC, Intel Xeon).", "levels of the glass in our DFT code, once with HSE06 and twice with dielectric-dependent PBE0, 6 runs (102 atoms): 283 to 591 s each on 16 vCPUs (AMD EPYC, Intel Xeon).", "melt and quench of the insulator on the channel with PET-MAD, 10 runs (206 atoms): 830 to 1,668 s each on 16 vCPUs (AMD EPYC, Intel Xeon).", "r²SCAN relaxation of the stack in our DFT code, 10 runs (206 atoms): 99 to 617 s each on 16 vCPUs (AMD EPYC, Intel Xeon)."]}